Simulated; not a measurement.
{"formula": "YbGeTeO6", "space_group": "P312", "property": "band gap", "method": {"name": "HSE06, without phonons or spin–orbit coupling", "program": "dft", "known_error": "In our tests HSE06 left no gap in two magnets that are measured to have one of about 1 eV or more."}, "notes": ["The calculation keeps the crystal's symmetry, so it could miss a gap that needs orbitals or charges to order, or atoms to pair.", "The remaining notes are on the crystal's structure and ground state.", "r²SCAN binds trivalent Yb too weakly, by about 0.6 eV for each Yb atom beyond its usual error, and divalent YbCl₂ by 0.4, in our tests against measurement. It also puts Yb's filled 4f levels too high, which narrows the gap of a compound of divalent Yb or closes it.", "r²SCAN can give a metal moments that are too large, or that the real one lacks, and can choose the wrong order."], "caution": "Some of these results are doubtful; see the notes after them.", "values": {"band_gap_eV": 0.0}, "structure": {"cell": {"a": 5.106, "c": 4.984}, "sites": [["Yb", "1a", 0, 0, 0], ["Ge", "1d", "1/3", "2/3", 0.5], ["Te", "1f", "2/3", "1/3", 0.5], ["O", "6l", 0.0094, 0.3742, 0.7149]], "relaxed_in": "r²SCAN", "starting_structure": "a calculated one from the Open Quantum Materials Database"}, "ground_state": {"method": "r²SCAN", "program": "dft", "energy_above_hull_meV_per_atom": 90, "band_gap_eV": 0.0, "band_gap_with_spin_orbit_eV": 0.0, "magnetic_order": "antiferromagnetic", "kind_of_order_is_decided_in_this_method": false}, "notes_on_the_results": {"notes": ["The moments change markedly in HSE06: one on Yb is 0.00 μB, against 0.32 μB in r²SCAN.", "The remaining notes are on the crystal's structure and ground state.", "The magnetic order is undecided, since the lowest states are too close to rank with confidence.", "With an open 4f shell on Yb, the crystal may really have a gap: in our tests r²SCAN left none in NaYbS₂, to which HSE06 gave 2.2 eV.", "Spin–orbit coupling takes the ground state's density of states at the Fermi level from 0.49 to 0.62 per eV per atom.", "Spin–orbit coupling takes the ground state's largest spin moment from 0.33 to 0.20 μB."]}, "run_times": {"this_property": ["HSE06 single point with band energies (18 atoms, 64 k-points, bands at 5 k-points, spin-polarised): 11 min on 16 vCPUs (Intel Xeon)."]}}